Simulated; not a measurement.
{"formula": "BaFeF4", "space_group": "Cmc2_1", "property": "relaxed structure and ground state", "method": {"name": "revPBE+D3", "program": "dft", "in_general": "The crystal is relaxed with density functional theory in a plane-wave PAW code, using revPBE+D3, with spin. That is revPBE, a GGA functional, with the D3(BJ) correction for dispersion forces. DFT starts from a learned potential's guess (PET-MAD or PET-OMat) where that lies near the starting structure, and from the starting structure too where the guess goes far. A few collinear magnetic orders are tried wherever a moment survives, and the relaxation keeps the starting symmetry unless such an order lowers it. All this is at 0 K, for perfectly ordered crystals, without zero-point energy, spin–orbit coupling or a Hubbard U."}, "values": {"volume_Å3_per_atom": 15.87, "density_g_per_cm3": 4.7, "formation_energy_eV_per_atom": -2.86, "band_gap_eV": 0.63, "least_direct_gap_eV": 0.63, "magnetic_order": "antiferromagnetic", "net_spin_moment_μB_per_formula_unit": 0.0, "largest_atomic_spin_moment_μB": 3.3}, "structure": {"cell": {"a": 4.341, "b": 15.138, "c": 5.794}, "sites": [["Ba", "4a", 0, 0.151, 0], ["Fe", "4a", 0, 0.4125, 0.0357], ["F", "4a", 0, 0.0842, 0.5436], ["F", "4a", 0, 0.3028, 0.2365], ["F", "4a", 0, 0.3268, 0.7602], ["F", "4a", 0, 0.4694, 0.3904]], "relaxed_in": "revPBE+D3", "starting_structure": "a measured one from the Crystallography Open Database", "before_relaxation": {"space_group": "Cmc2_1", "cell": {"a": 4.24, "b": 14.873, "c": 5.834}, "sites": [["Ba", "4a", 0, 0.1508, 0], ["Fe", "4a", 0, 0.4135, 0.0412], ["F", "4a", 0, 0.0799, 0.5474], ["F", "4a", 0, 0.3011, 0.239], ["F", "4a", 0, 0.331, 0.7636], ["F", "4a", 0, 0.4689, 0.3755]]}}, "measured": ["Measured at an unlisted temperature: a = 4.240 Å, b = 14.873 Å and c = 5.834 Å (Averdunk and Hoppe, Zeitschrift für anorganische und allgemeine Chemie 559, 111, 1988; COD 1539611). The relaxed volume is 3.5% larger. In the measured cell, the relaxed fractional coordinates put every atom within 0.09 Å of its measured place."], "notes_on_the_results": {"notes": ["Relaxed BaFeF₄: space group Cmc2_1, 12 atoms in the primitive cell, 15.87 Å³ per atom, 4.70 g/cm³", "Neighbours: Ba has 11 F at 2.66 to 3.57 Å [2 more F at 4.17 Å]. Fe has 6 F at 1.98 to 2.23 Å [FeF₆ octahedron, uneven bonds, angles 78 to 104°]. F1 has 2 Fe at 2.17 Å (176° apart) and 3 Ba (1 at 2.83, 1 at 3.31 and 1 at 3.57 Å). F2 has 1 Fe at 2.03 Å and 3 Ba (1 at 2.68 and 2 at 2.74 Å). F3 has 1 Fe at 2.06 Å and 3 Ba (2 at 2.66 and 1 at 3.00 Å). F4 has 2 Fe at 1.98 and 2.23 Å (138° apart) and 2 Ba at 2.90 Å. The shortest Ba–Fe distance is 3.59 Å and Fe–Fe 3.92 Å.", "Formation energy: −2.860 eV per atom, from bcc Ba (space group Im-3m), ferromagnetic bcc Fe (space group Im-3m) and F₂ molecules.", "Magnetism: antiferromagnetic, with no net moment. Spins are opposed in all of the Fe–Fe pairs at 3.92 Å and in all at 4.34 Å. The spins form alternating (112) layers, 2.4 Å apart. The pairs that F bridges at over 140° are Fe–F–Fe at 4.34 Å (176°), all opposed. The moments within atomic spheres, whose radii are about 0.4 of each atom's shortest bond and so grow with it, are Fe ±3.30, F2 ±0.05, F3 ±0.05, F4 ±0.03 μB.", "This is the lowest state found from nine collinear starts. On the structure relaxed from parallel spins, rougher runs with fewer k-points give the states these energies in meV per Fe, by the share of Fe–Fe pairs that are opposed: this order (all at 3.93 Å, all at 4.35 Å and half at 6.11 Å), −38; half at 3.93 Å, all at 4.35 Å and half at 6.11 Å, −32; none at 3.93 Å, all at 4.35 Å and half at 6.11 Å, −26; all at 3.93 Å, none at 4.35 Å and none at 6.11 Å, −12.7; parallel, 0. With each relaxed and with the full k-points, this state lies 39 meV per Fe below parallel spins. The list leaves out further states, from −12.7 up.", "Band gap (revPBE+D3): 0.63 eV, direct. That is in the zone of the magnetic cell, which is twice as large as the crystal's primitive cell and folds its bands."]}, "run_times": {"this_calculation": ["revPBE+D3 single point, 13 runs: from 6 s (12 atoms, 72 k-points, light settings) to 33 s (24 atoms, 36 k-points, spin-polarised, light settings) on 4 vCPUs (AMD EPYC), summing to 5.0 min.", "revPBE+D3 single point, 2 runs (24 atoms, spin-polarised): 17 s (50 k-points, light settings) and 32 s (120 k-points) on 16 vCPUs (AMD EPYC).", "revPBE+D3 relaxation, 2 runs (spin-polarised, 7 steps): 12 s (12 atoms, 135 k-points) and 25 s (24 atoms, 48 k-points) on 16 vCPUs (AMD EPYC).", "revPBE+D3 single point with band energies, 2 runs (24 atoms, 120 k-points, spin-polarised): 39 s (bands at 45 k-points) and 61 s (bands at 114 k-points) on 16 vCPUs (AMD EPYC).", "s-dftd3, D3 dispersion energies at several volumes (12 atoms): 2 s on 4 vCPUs (Intel Xeon).", "Together these used 70 vCPU-minutes."]}}